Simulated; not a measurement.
{"formula": "MgV2O2F6", "space_group": "C2", "property": "relaxed structure and formation energy", "method": {"name": "r²SCAN+U (U = 1 eV on V)", "program": "dft", "known_error": "On oxides and halides with a U in our tests, it missed measured formation enthalpies by 0.03 eV per atom and volumes by 1% on average. Its competing phases and elements may have used any of our builds. Put on one zero, their energies agreed within 0.13 meV per atom in nine of ten, but about one magnetic run in fifty ended in another state."}, "notes": ["A learned potential took the relaxation's first steps, and DFT finished it. No distortion of lower symmetry was looked for, except any that an order of spins or orbitals brings, so the crystal may be unstable against one.", "The hull is built from a list of measured and predicted phases of these elements, in the same method. Most of those were relaxed by a learned potential and then loosely by DFT, which in a few left the potential's cell as it was.", "The energies of the metals with a U, and of O₂, F₂ and Cl₂, each have a shift that is fitted to measured formation enthalpies.", "In our tests on fluorides of Cr and Co, the method favoured the metal's higher valence by about 0.2 eV per metal atom, which bears on the energy above the hull.", "A label such as F1 counts that element's sites, in the structure's order.", "The formation energy is relative to hcp Mg, V's fitted energy, O₂'s fitted energy and F₂'s fitted energy.", "The relaxed crystal is itself among the listed phases, one from the Materials Project.", "In our tests on five chlorides and bromides, the gap in r²SCAN with a U was up to 1.5 eV too narrow. We have tested no fluoride, whose gap may be several eV too narrow.", "r²SCAN+U can choose the wrong magnetic order, or give one to a crystal that really has none.", "A U can give moments to a compound with one d electron that really has none, as it does the metal SrVO₃, and VO₂, whose ions really pair."], "caution": "Some of these results are doubtful; see the notes after them.", "values": {"formation_energy_eV_per_atom": -3.056, "energy_above_hull_meV_per_atom": 88, "band_gap_eV": 1.55, "gap_is_direct": false, "least_direct_gap_eV": 1.57, "density_g_per_cm3": 3.24, "volume_Å3_per_atom": 12.68, "magnetic_order": "ferromagnetic", "kind_of_order_is_decided_in_this_method": false, "net_moment_μB_per_formula_unit": 2.0, "dimensions_of_bonding": 3, "is_polar": true, "nearest_neighbours_Å": {"V–O": 1.64, "Mg–F": 1.89, "V–F": 1.92}, "neighbours": {"Mg": "4 F at 1.89 Å [MgF₄, with angles of 96, 103, 118 and 141°]", "V": "2 O at 1.64 and 1.96 Å and 4 F at 1.92 to 2.04 Å [VO₂F₄ octahedron, uneven bonds, angles 82 to 103°]", "O": "2 V at 1.64 and 1.96 Å (143° apart)", "F1": "1 Mg at 1.89 Å and 1 V at 1.92 Å", "F2": "1 Mg at 1.89 Å and 1 V at 1.93 Å", "F3": "2 V at 1.95 and 2.04 Å (137° apart)"}, "shortest_distances_of_other_pairs_Å": {"Mg–V": 3.42, "V–V": 3.43}, "lowest_mixture_of_other_formulas": [{"formula": "VOF2", "space_group": "Cc", "share_of_atoms": 0.727, "formation_energy_eV_per_atom": -2.88, "structure_is_from": "our own calculations"}, {"formula": "MgF2", "space_group": "P4_2/mnm", "share_of_atoms": 0.273, "formation_energy_eV_per_atom": -3.849, "structure_is_from": "the Materials Project"}], "energy_above_that_mixture_meV_per_atom": 88}, "structure": {"cell": {"a": 13.63, "b": 4.707, "c": 4.58, "beta": 108.3}, "sites": [["Mg", "2a", 0, 0, 0], ["V", "4c", 0.1963, 0.0792, 0.6752], ["O", "4c", 0.205, 0.3414, 0.4476], ["F", "4c", 0.0895, 0.2065, 0.8344], ["F", "4c", 0.0888, 0.8666, 0.3802], ["F", "4c", 0.2023, 0.745, 0.9653]], "relaxed_in": "r²SCAN+U (U = 1 eV on V)", "before_relaxation": {"source": "a calculated one from the Materials Project", "space_group": "C2", "cell": {"a": 13.921, "b": 4.803, "c": 4.666, "beta": 108.63}, "sites": [["Mg", "2a", 0, 0, 0], ["V", "4c", 0.1961, 0.0624, 0.6737], ["O", "4c", 0.2046, 0.3249, 0.4414], ["F", "4c", 0.0887, 0.1938, 0.8272], ["F", "4c", 0.0885, 0.8547, 0.3736], ["F", "4c", 0.203, 0.74, 0.9684]]}}, "notes_on_the_results": {"notes": ["Through its 4 F, Mg shares corners with 4 V. Through its 2 O and 4 F, V shares corners with 2 Mg and 4 V (V–O/F–V 137 to 143°).", "Another structure of this formula, one from the Materials Project in space group P1, lies 25 meV per atom below the crystal. That structure has a formation energy of −3.082 eV per atom and 13.7 Å³ per atom, and is listed with 11 atoms in its primitive cell. On its own mesh of k-points, that structure's gap is 1.2 eV in r²SCAN+U (a full calculation may find another magnetic order, and a gap that differs by about 1 eV).", "The magnetic order is undecided, since the lowest states are too close to rank with confidence.", "Occupations of the d shells' natural orbitals, out of 1 for each spin, with U = 1 eV on V: V, majority 0.96, 0.37, 0.29 × 2, 0.22 and minority 0.29, 0.21, 0.20, 0.18, 0.08.", "The electrons with a U may settle in several states, and this is the lowest that a search found in this cell.", "The band gap is indirect, from the zone-boundary point k = (1, 0, 0) to Γ. Both edges of the gap belong to the majority spin. The least direct gap within one spin lies at the zone-boundary point k = (1, 0, 0). Here k is in the reciprocal axes of the conventional cell."]}, "run_times": {"relaxation_and_ground_state": ["The learned potential PET-OMat, first guess at the structure, which DFT may not use (11 atoms): 10 s on 4 vCPUs (AMD EPYC).", "r²SCAN+U single point, 15 runs: from 12 s (11 atoms, 64 k-points, light settings) to 41 s (22 atoms, 36 k-points, spin-polarised, light settings) on 4 vCPUs (Intel Xeon), summing to 6.6 min.", "r²SCAN+U single point, 6 runs (spin-polarised): from 13 s (22 atoms, 32 k-points, light settings) to 46 s (22 atoms, 128 k-points) on 16 vCPUs (Intel Xeon), summing to 2.5 min.", "r²SCAN+U search for the lowest filling of the orbitals, 2 runs (11 atoms, 30 k-points, spin-polarised, light settings): 23 to 24 s each on 4 vCPUs (Intel Xeon).", "r²SCAN+U relaxation, 2 runs (spin-polarised): 11 s (11 atoms, 64 k-points, 7 steps) and 25 s (22 atoms, 36 k-points, 6 steps) on 16 vCPUs (Intel Xeon).", "r²SCAN+U single point with band energies, 3 runs (11 atoms, 256 k-points, spin-polarised): from 22 s (bands at 17 k-points) to 27 s (bands at 40 k-points) on 16 vCPUs (Intel Xeon), summing to 73 s.", "Together these used 99 vCPU-minutes."]}}